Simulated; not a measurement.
{"formula": "Ba3Ru4Ga4", "space_group": "I-43m", "property": "optical response and colour of a metal", "method": {"name": "r²SCAN", "program": "dft", "known_error": "In our tests on 21 metals, its reflectance near 633 nm missed the measured one by 4 percentage points in the median, but by 19 to 28 in copper, TiN and AuAl₂, and in an earlier test by 38 in VN."}, "notes": ["The spectrum is that of independent particles, without local fields or spin–orbit coupling. The free electrons' damping isn't calculated, but taken as 0.1 eV. The transitions between bands are smeared by 0.1 eV, and their lifetimes, which would smooth peaks and dips, are left out.", "A reflectance is a flat surface's at normal incidence, and the colour is that of its mirror reflection in daylight. They and ε are means over polarisations. The film is free-standing and has that mean ε, and the sunlight is AM1.5G. The sphere is far smaller than the wavelength, and a value for a range is a mean over photon energy. The dip is the lowest clear local minimum from 390 to 750 nm, and its place is only rough.", "The lowest plasmon is taken as the first energy at which ε₁ rises through zero with an ε₂ under 2, or under 5 if that zero is sharp. The strongest peak of energy loss can lie far higher. Over 8 eV ε₁ often grazes zero, so the plasmon can be many eV wide, and another zero could have counted. Its energy hasn't been tested against measurement."], "values": {"unscreened_plasma_energy_of_free_electrons_eV": 1.22, "lowest_plasmon_eV": 11.41, "interband_onset_eV": null, "reflectance_percent": {"450 nm": 45, "550 nm": 41, "633 nm": 52, "650 nm": 54}, "permittivity_at_633_nm": {"ε1": -3.3, "ε2": 12}, "dip_in_reflectance": {"wavelength_nm": 520, "reflectance_percent": 36}, "interband_ε2": {"0.5 eV": 71, "0.75 eV": 65, "1 eV": 55, "1.25 eV": 36, "1.5 eV": 24, "2 eV": 12, "3 eV": 12, "5 eV": 6.0}, "plasmonic_quality_−ε1/ε2_at_633_nm": 0.27, "colour_CIELAB": {"L*": 72, "a*": 12, "b*": 0, "C*": 12}, "sunlight_absorbed_by_an_opaque_piece_percent": 43, "daylight_through_a_10_nm_film_percent": 40, "absorption_of_a_small_sphere_in_water_um2_per_um3": {"400 to 700 nm": 20, "700 to 1350 nm": 5.1}, "mean_interband_ε2_from_800_to_2500_nm": 49}, "structure": {"cell": {"a": 7.917}, "sites": [["Ba", "6b", 0, 0.5, 0.5], ["Ru", "8c", 0.1201, 0.1201, 0.1201], ["Ga", "8c", 0.3065, 0.3065, 0.3065]], "relaxed_in": "r²SCAN", "starting_structure": "a calculated one from the Alexandria database"}, "ground_state": {"method": "r²SCAN", "program": "dft", "energy_above_hull_meV_per_atom": 75, "magnetic_order": "none"}, "notes_on_the_results": {"notes": ["The mean ε₁ first rises through zero at 2.27 eV, but with an ε₂ of 8.5 that is too damped to count as a plasmon. The lowest zero that is sharp, or has little loss, is the plasmon at 11.41 eV.", "Up to 8 eV, the mean ε₂ of the transitions between bands has local peaks of 13 at 2.8 eV and 6.9 at 5.4 eV. It is already over 1 at 0.3 eV, the lowest energy that is looked at, so no onset is given. A clear window, in which it stays under 1 just above the plasmon, is looked for only where the plasmon lies under 5 eV.", "Between 0.5 and 5 eV, a small sphere of it in water absorbs with its most prominent peak at 4.76 eV, where its cross-section for each volume is 77 μm² per μm³ and ε is −1.2 + 5.6i. The sphere's plasmon needs ε₁ near −3.5 and a small ε₂."]}, "run_times": {"this_property": ["r²SCAN single point with independent-particle optics (11 atoms, 7×7×7 k-mesh, 179 bands, k·p interpolation between the k-points): 2.1 min on 4 vCPUs (Intel Xeon)."]}}